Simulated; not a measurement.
{"formula": "Pd4Au2Al", "space_group": "P1", "property": "plasma frequency and Fermi velocity", "method": {"name": "r²SCAN", "program": "The DFT code and BoltzTraP2 26.3.1", "known_error": "In our tests on 28 metals, its plasma frequencies missed the measured ones by 13% in the median and were mostly too high, most of all in the magnets Fe and FeSn, at 1.7 and 2.6 times the measured."}, "notes": ["BoltzTraP2 interpolated the bands from 3877 irreducible k-points. The sums over the Fermi surface are at 300 K, without spin–orbit coupling. The plasma frequency is Drude's, unscreened. All electrons are taken to have one mean free path λ, which isn't calculated. Correlations that make electrons heavier are left out."], "structure": {"cell": {"a": 5.527, "b": 6.493, "c": 7.035, "alpha": 113.71, "beta": 99.71, "gamma": 102.03}, "sites": [["Pd", "1a", 0, 0, 0], ["Pd", "1a", 0.0043, 0.7447, 0.5774], ["Pd", "1a", 0.2511, 0.6286, 0.8798], ["Pd", "1a", 0.3682, 0.436, 0.1536], ["Pd", "1a", 0.4, 0.1991, 0.7385], ["Pd", "1a", 0.5232, 0.759, 0.6221], ["Pd", "1a", 0.6315, 0.3062, 0.4261], ["Pd", "1a", 0.8603, 0.4318, 0.1251], ["Au", "1a", 0.1356, 0.3225, 0.4363], ["Au", "1a", 0.2504, 0.8733, 0.3052], ["Au", "1a", 0.7315, 0.8577, 0.2552], ["Au", "1a", 0.8916, 0.177, 0.7131], ["Al", "1a", 0.5007, 0.0472, 0.0065], ["Al", "1a", 0.7439, 0.5786, 0.8379]], "relaxed_in": "r²SCAN", "starting_structure": "a calculated one from the Alexandria database"}, "values": {"plasma_frequency_eV": 4.55, "rms_fermi_velocity_1e5_m_per_s": 6.05, "resistivity_times_mean_free_path_1e-16_ohm_m2": 15.3, "lowest_plasma_frequency_eV": 4.15, "highest_plasma_frequency_eV": 4.8, "resistivity_times_mean_free_path_along_best_axis_1e-16_ohm_m2": 13.9, "resistivity_times_mean_free_path_along_worst_axis_1e-16_ohm_m2": 17.6}, "ground_state": {"method": "r²SCAN", "program": "dft", "energy_above_hull_meV_per_atom": 37, "magnetic_order": "none"}, "notes_on_the_results": {"notes": ["The plasma frequency is 4.80 eV at 18° from a, 4.68 at 7° from the normal to the ac plane and 4.15 at 7° from c, with a root mean square of 4.55. On their own k-mesh, these sums have 0.34 states per eV and atom at the Fermi level.", "The resistivity times λ is 13.9 × 10⁻¹⁶ Ω m² at 17° from [1−10], 14.9 at 20° from [111] and 17.6 at 10° from c, with a harmonic mean of 15.3."]}, "run_times": {"this_property": ["r²SCAN single point with band energies, 12 runs (14 atoms, 210 k-points): from 39 s (bands at 320 k-points) to 3.5 min (bands at 776 k-points) on 16 vCPUs, summing to 19 min.", "BoltzTraP2, band interpolation and Boltzmann transport, 3 runs (14 atoms, 7 bands): from 7 s (182 irreducible k-points) to 13 s (1,327 irreducible k-points) on 4 vCPUs (AMD EPYC), summing to 28 s.", "BoltzTraP2, band interpolation and Boltzmann transport (14 atoms, 7 bands, 3,877 irreducible k-points): 35 s on 32 vCPUs (Intel Xeon).", "Together these used 5.4 vCPU-hours."]}}